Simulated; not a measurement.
{"title": "Ligand exchange on a hydrogen-ended face, on Si(100)-(2×1), with one H on each dimer atom: GeCl₄ binds at Si–H and loses Cl as HCl", "sort": "ligand exchange on a hydrogen-ended face", "process": "Steps of this sort occur in a precursor's half-cycle of atomic layer deposition. These molecules and this surface are one of many combinations that were calculated for comparison, and need not be a working process.", "equation": "Si–H* + GeCl₄ → Si–GeCl₃* + HCl", "notation": "A star marks what is bound to the surface.", "surface": "Si(100)-(2×1), with one H on each dimer atom", "molecules": ["GeCl₄, germanium tetrachloride", "HCl, hydrogen chloride"], "series": [{"series": "on several surfaces: GeCl₄ binds at X–H and loses Cl as HCl", "what_changes": "the surface", "here": "Si(100)-(2×1), with one H on each dimer atom"}, {"series": "on Si(100)-(2×1), with one H on each dimer atom: MCl₄ binds at Si–H and loses Cl as HCl", "what_changes": "the central atom M", "here": "Ge"}, {"series": "on Si(100)-(2×1), with one H on each dimer atom: GeL₄ binds at Si–H and loses L as HL", "what_changes": "the ligand L", "here": "Cl"}], "method": {"slab": "The slab was cut from the bulk crystal, with 7 atomic layers and an H-capped back. The lowest 2 layers and their H are held. The cell has r²SCAN+rVV10's own lattice constants. This is the flat monohydride, whereas a wafer that was last cleaned in HF is rougher and richer in H. For this record DFT relaxed all but the 32 held atoms of the slab's 80 (Si₅₆H₂₄), in a periodic cell of 10.87 by 10.87 Å at 90° (1.18 nm²) that is 27.5 Å high. Any DFT that went into making the slab beforehand, as for its lattice constants, was done in our DFT code, another plane-wave PAW code.", "dft": "Plane-wave PAW DFT in VASP 6.6.1, with a cutoff of 500 eV, a 2×2 mesh of k-points shifted from Γ by 0.5 and 0.5 of a step, Gaussian smearing of 0.01 eV and a dipole correction. Each gas is one molecule in a box, at the same cutoff. The PAW datasets are VASP's Cl_h, Ge_d, H_GW and Si, whose projectors are applied in real space on slabs. Structures were converged on r²SCAN+rVV10's own forces, to 0.03 eV/Å unless a doubt says otherwise, by our optimiser, in which a learned potential only chooses the next point. Each energy is then a single point from a fresh start, with its total moment held at a whole number. Where a closed shell on a slab had orbitals that polarise easily, or a narrow gap, a start with opposed moments was tried too, and a triplet if that won, if the gap was narrow or, in r²SCAN+rVV10, if one atom had filled and empty levels close together. A molecule with a small gap was tried at other total moments. Other methods began from r²SCAN+rVV10's moments, and on a slab kept an open shell's total. The lowest state is given, and that search can miss a lower one. The values in HSE06-D3(BJ), rev-vdW-DF2 and RPBE are such single points on r²SCAN+rVV10's structures, and not those methods' own minima or saddles. RPBE has no dispersion term, so can put a state that dispersion binds, as it does a large adsorbed molecule, far too high. Short launches in RPBE start each run, seed its spins, and print the charges of r²SCAN+rVV10's orbitals, which they then hold still. Their energies and forces, of which VASP can warn, aren't used.", "search": "Paths were searched with the potential PET-MAD (PET-MAD-S 1.6, learned from r²SCAN without spin), with D3(BJ) added. From 2 choices of reacting atoms it relaxed 224 poses with the bonds half made, tried to climb from 32 of them to saddles, and drove the bonds from 20 other starts, and found 14 paths, repeats included. A second learned potential made 152 further searches for saddles and relaxed 200 poses of the adsorbed gas. The path that is given began as the second potential's proposal. 3 of the lowest paths were then tried in DFT. The record gives one that runs downhill from the gas if there is one, and otherwise the lowest, preferring those without side reactions. Each saddle has a negative curvature in DFT, and was followed down on both sides. A lower path, or another reaction altogether, may exist. Any barrier between the gas and the path's start wasn't searched for in DFT.", "clusters": "A value “on a cluster” is the slab's in HSE06-D3(BJ), plus the named method's less HSE06-D3(BJ)'s on H10Cl4GeSi4, which is cut from each structure around the reacting atoms, with H on its 8 cut bonds. A gas is its own cluster. Those runs are PySCF's, all-electron and scalar-relativistic (X2C), with density fitting and no counterpoise correction. The functionals are in x2c-TZVPPall with added diffuse functions, and the VV10 and rVV10 terms are evaluated on densities that were converged without them. CCSD(T) is on restricted Hartree–Fock orbitals in x2c-TZVPPall, with a frozen core, and without the empty natural orbitals that MP2 and HSE06 hardly fill. MP2 adds those orbitals and the step to x2c-QZVPPall with diffuse functions, without extrapolating. Whatever the cluster leaves out, such as most of a molecule's binding by dispersion, stays the hybrid's. As a test of the cut, the change from r²SCAN+rVV10 to HSE06-D3(BJ) in the barrier differs by 0.06 eV between cluster and slab, or 4% of that value. In six other cases, ωB97M-V's values on a cluster lay a mean 0.07 eV (6%) from its values on the whole slab in our DFT code, mostly binding more, and 0.19 eV (25%) for one adsorption.", "zero_point_terms": "They are harmonic, from the vibrations of 11 atoms at and around the reacting bonds, with all the others held. Each is for r²SCAN+rVV10's own states, and needn't suit a method whose value is between others. DFT's are from central differences of 0.03 Å, which soften the turning of an X–H, so that a free H₂'s or HF's reads up to about 200i cm⁻¹. "}, "known_errors": ["This sort of step hasn't been checked against measurements. Where 17 of our saddles' energies from the gas were set against experiments, mostly for small molecules on silicon and metals, r²SCAN+rVV10 was off by 0.38 eV on average (70% of their mean size), and too low in 16. On the same structures the error was 0.30 eV (55%) in rev-vdW-DF2, 0.28 eV (51%) in RPBE. These checks, and any counts of repeated searches, are from calculations in our DFT code, another code. On our DFT code's structures for 81 cases, VASP's barriers and energies differed from that code's by a mean 0.016 eV in r²SCAN+rVV10 (1.4% of their mean size), by 0.009 eV or less in HSE06-D3(BJ) and RPBE (under 1%), and by 0.031 eV in rev-vdW-DF2 (3%). In the 38 quickest of 64 cases that were repeated whole, r²SCAN+rVV10's values differed by a median 0.013 eV (1%). But three of those searches ended with another path or site, and had values up to fourfold, or 1.5 eV, apart.", "In 97 random steps of this kind, searched with one potential, a second search with twice the tries found a path more than 0.1 eV lower, or one with no barrier, in 16, where barriers averaged 0.9 eV. Three slower ones hadn't ended, and neither search can find a mechanism that wasn't among its routes.", "In our DFT code, a finer k-mesh moved barriers and reaction energies by under 0.01 eV on average (under 1%), and by 0.17 eV at most.", "Energies are electronic ones, extrapolated to no smearing, with no zero-point, thermal or entropy terms and no spin–orbit coupling. They hold for this slab and coverage, and the slab's size wasn't varied for this case."], "reacting_bonds": {"site_and_mechanism": "at a SiH bonded to three Si, with that group's own hydrogen", "bonds_to_form": ["H79–Cl82", "Ge81–Si55"], "bonds_to_break": ["Si55–H79", "Ge81–Cl82"]}, "outcome": "One saddle was found on the path.", "values": [{"quantity": "barrier", "definition": "The energy of the saddle less that of the path's start.", "eV": {"r²SCAN+rVV10": 1.64, "CCSD(T) on a cluster": 1.92, "HSE06-D3(BJ)": 1.64, "rev-vdW-DF2": 1.43, "RPBE": 2.11, "ωB97M-V on a cluster": 1.84}, "agreement": "The slab's 3 methods with dispersion span 0.21 eV, or 13% of r²SCAN+rVV10's value.", "zero_point_term_to_add_eV": {"r²SCAN+rVV10": -0.08}}, {"quantity": "saddle's energy from the gas", "definition": "The energy of the saddle less that of the reactants apart. It's negative where the saddle lies below the gas's level.", "eV": {"r²SCAN+rVV10": 1.3, "CCSD(T) on a cluster": 1.49, "HSE06-D3(BJ)": 1.16, "rev-vdW-DF2": 1.08, "RPBE": 2.37, "ωB97M-V on a cluster": 1.39}, "agreement": "The slab's 3 methods with dispersion agree on the sign, and span 0.22 eV, or 17% of r²SCAN+rVV10's value. RPBE, without dispersion, has the same sign as r²SCAN+rVV10.", "zero_point_term_to_add_eV": {"r²SCAN+rVV10": -0.07}}, {"quantity": "reverse barrier", "definition": "The energy of the saddle less that of the path's end.", "eV": {"r²SCAN+rVV10": 1.74, "CCSD(T) on a cluster": 2.01, "HSE06-D3(BJ)": 1.85, "rev-vdW-DF2": 1.61, "RPBE": 1.95, "ωB97M-V on a cluster": 1.92}, "agreement": "The slab's 3 methods with dispersion span 0.24 eV, or 14% of r²SCAN+rVV10's value.", "zero_point_term_to_add_eV": {"r²SCAN+rVV10": -0.07}}, {"quantity": "largest rise", "definition": "Each method's own largest rise from one state to a later one, between the reactants and the products, among the states that it calculated. In r²SCAN+rVV10 it's from the path's start to the saddle.", "eV": {"r²SCAN+rVV10": 1.64, "CCSD(T) on a cluster": 1.92, "HSE06-D3(BJ)": 1.64, "rev-vdW-DF2": 1.43, "RPBE": 2.37, "ωB97M-V on a cluster": 1.84}, "agreement": "The slab's 3 methods with dispersion span 0.21 eV, or 13% of r²SCAN+rVV10's value.", "zero_point_term_to_add_eV": {"r²SCAN+rVV10": -0.08}}, {"quantity": "adsorption energy", "definition": "The energy of the path's start less that of the reactants apart. It's negative where the gas binds, before it reacts. Only places near the reacting sites were searched.", "eV": {"r²SCAN+rVV10": -0.34, "CCSD(T) on a cluster": -0.44, "HSE06-D3(BJ)": -0.48, "rev-vdW-DF2": -0.36, "RPBE": 0.26, "ωB97M-V on a cluster": -0.45}, "agreement": "The slab's 3 methods with dispersion agree on the sign, and span 0.14 eV, or 41% of r²SCAN+rVV10's value. RPBE, without dispersion, has the opposite sign to r²SCAN+rVV10.", "zero_point_term_to_add_eV": {"r²SCAN+rVV10": 0.01}}, {"quantity": "reaction energy", "definition": "The energy of the products apart less that of the reactants apart. It's negative where the step releases energy. The surface after was relaxed from this path's end, and may not be in its lowest form.", "eV": {"r²SCAN+rVV10": -0.27, "CCSD(T) on a cluster": -0.4, "HSE06-D3(BJ)": -0.52, "rev-vdW-DF2": -0.37, "RPBE": 0.22, "ωB97M-V on a cluster": -0.39}, "agreement": "The slab's 3 methods with dispersion agree on the sign, and span 0.25 eV, or 93% of r²SCAN+rVV10's value. RPBE, without dispersion, has the opposite sign to r²SCAN+rVV10.", "zero_point_term_to_add_eV": {"r²SCAN+rVV10": -0.04}}, {"quantity": "reaction energy before anything leaves", "definition": "The energy of the path's end less that of the reactants apart.", "eV": {"r²SCAN+rVV10": -0.44, "CCSD(T) on a cluster": -0.52, "HSE06-D3(BJ)": -0.69, "rev-vdW-DF2": -0.54, "RPBE": 0.42, "ωB97M-V on a cluster": -0.53}, "agreement": "The slab's 3 methods with dispersion agree on the sign, and span 0.25 eV, or 57% of r²SCAN+rVV10's value. RPBE, without dispersion, has the opposite sign to r²SCAN+rVV10.", "zero_point_term_to_add_eV": {"r²SCAN+rVV10": 0.0}}, {"quantity": "desorption energy of what leaves", "definition": "The energy of the products apart less that of the path's end. It includes the surface's relaxation afterwards, and no barrier to it was searched for.", "eV": {"r²SCAN+rVV10": 0.17, "CCSD(T) on a cluster": 0.12, "HSE06-D3(BJ)": 0.17, "rev-vdW-DF2": 0.16, "RPBE": -0.2, "ωB97M-V on a cluster": 0.14}, "agreement": "The slab's 3 methods with dispersion agree on the sign, and span 0.01 eV, or 6% of r²SCAN+rVV10's value. RPBE, without dispersion, has the opposite sign to r²SCAN+rVV10.", "zero_point_term_to_add_eV": {"r²SCAN+rVV10": -0.04}}], "rate_constants": {"about": "log₁₀ of rates in s⁻¹ over one saddle at one site, by harmonic transition-state theory. Each takes its method's energies, and r²SCAN+rVV10's quantum vibrations of the atoms that the zero-point terms cover, with those under 50 cm⁻¹ raised to that. The spread is that of the methods with dispersion. It isn't the whole error, since tunnelling, other paths, anharmonic motion and the other atoms' entropy are left out. None is given where a barrier is too low for the theory, or from a molecule that the method binds by under 3kT. They haven't been checked against measurements, and aren't rates of growth or etching.", "tables": [{"of": "From the gas over the saddle. It's for a free site and an ideal gas at 1 Torr, and holds while adsorbed molecules mostly desorb again. None is given where they would mostly fill the site.", "rates": [{"celsius": 100, "log10_per_second": {"r²SCAN+rVV10": -15.5, "CCSD(T) on a cluster": -18.0, "HSE06-D3(BJ)": -13.6, "rev-vdW-DF2": -12.5, "RPBE": -29.9, "ωB97M-V on a cluster": -16.6}, "spread_in_decades": 5.5}, {"celsius": 200, "log10_per_second": {"r²SCAN+rVV10": -11.7, "CCSD(T) on a cluster": -13.7, "HSE06-D3(BJ)": -10.2, "rev-vdW-DF2": -9.4, "RPBE": -23.1, "ωB97M-V on a cluster": -12.6}, "spread_in_decades": 4.3}, {"celsius": 300, "log10_per_second": {"r²SCAN+rVV10": -9.3, "CCSD(T) on a cluster": -10.9, "HSE06-D3(BJ)": -8.0, "rev-vdW-DF2": -7.3, "RPBE": -18.6, "ωB97M-V on a cluster": -10.0}, "spread_in_decades": 3.6}, {"celsius": 400, "log10_per_second": {"r²SCAN+rVV10": -7.5, "CCSD(T) on a cluster": -8.9, "HSE06-D3(BJ)": -6.4, "rev-vdW-DF2": -5.8, "RPBE": -15.5, "ωB97M-V on a cluster": -8.1}, "spread_in_decades": 3.1}]}, {"of": "From the path's start over the saddle. The molecule can desorb instead, so this doesn't rank gases by how readily they react.", "rates": [{"celsius": 100, "log10_per_second": {"r²SCAN+rVV10": -8.2, "CCSD(T) on a cluster": -12.0, "HSE06-D3(BJ)": -8.1, "rev-vdW-DF2": -5.4, "RPBE": null, "ωB97M-V on a cluster": -10.8}, "spread_in_decades": 6.6}, {"celsius": 200, "log10_per_second": {"r²SCAN+rVV10": -3.7, "CCSD(T) on a cluster": -6.7, "HSE06-D3(BJ)": -3.6, "rev-vdW-DF2": -1.5, "RPBE": null, "ωB97M-V on a cluster": -5.8}, "spread_in_decades": 5.2}, {"celsius": 300, "log10_per_second": {"r²SCAN+rVV10": -0.7, "CCSD(T) on a cluster": -3.2, "HSE06-D3(BJ)": -0.7, "rev-vdW-DF2": 1.1, "RPBE": null, "ωB97M-V on a cluster": -2.4}, "spread_in_decades": 4.3}, {"celsius": 400, "log10_per_second": {"r²SCAN+rVV10": 1.4, "CCSD(T) on a cluster": -0.7, "HSE06-D3(BJ)": 1.4, "rev-vdW-DF2": 2.9, "RPBE": null, "ωB97M-V on a cluster": -0.1}, "spread_in_decades": 3.6}]}, {"of": "Backwards from the path's end over the saddle. The molecule can desorb instead, so this doesn't rank gases by how readily they react.", "rates": [{"celsius": 100, "log10_per_second": {"r²SCAN+rVV10": -10.3, "CCSD(T) on a cluster": null, "HSE06-D3(BJ)": -11.8, "rev-vdW-DF2": -8.6, "RPBE": null, "ωB97M-V on a cluster": null}}, {"celsius": 200, "log10_per_second": {"r²SCAN+rVV10": -5.5, "CCSD(T) on a cluster": null, "HSE06-D3(BJ)": -6.7, "rev-vdW-DF2": null, "RPBE": null, "ωB97M-V on a cluster": null}}]}]}, "notes": ["A separate search over sites and conformers found no product of this equation alone that lies more than 0.05 eV below this path's.", "HSE06-D3(BJ)'s exact exchange is on VASP's coarser grid (PRECFOCK = Fast). "], "states": {"about": "All of these are r²SCAN+rVV10's, unless a key names another method. An atom's number is its place in the cell, and a bonded neighbour is any atom within about 1.3 times the sum of the covalent radii, which at a saddle can be a mere contact. Energies count from the surface before the step, with any arriving gas far away. An imaginary wavenumber is from DFT's curvature along a direction that the optimiser's model gave, so its size is roughly a lower limit. Stiff vibrations are the harmonic ones above 1300 cm⁻¹, of the atoms around the reacting bonds alone. A slab's gap and edges are those of the whole thin slab at its k-points, surface states and underside included, so they aren't the material's own. Those points omit Γ, so they can overstate even the slab's gap, and serve only to compare states. Where a molecule has no bound empty level, its LUMO is a state of its box. The dipole is the whole cell's, and is positive where its positive end is on top. Bader's charges are left out where their basins were doubtful, and on a slab with covalent bonds between like atoms, where their signs can mislead. Hirshfeld's are on another scale, and are usually several times smaller. ", "in_order": [{"state": "the surface before the step", "is": "a minimum", "lengths_Å": {"Si55–H79": 1.49}, "stiff_vibrations_per_cm": [2153, 2159], "bonded_neighbours_Å": {"Si55": "H79 1.49, Si47 2.35, Si42 2.35, Si54 2.41", "H79": "Si55 1.49"}, "hirshfeld_charges_e": {"Si55": 0.07, "H79": -0.07}, "gap_eV": {"r²SCAN+rVV10": 1.69, "HSE06-D3(BJ)": 2.12}, "band_edges_from_the_vacuum_eV": {"r²SCAN+rVV10": {"highest_filled": -5.26, "lowest_empty": -3.56}, "HSE06-D3(BJ)": {"highest_filled": -5.5, "lowest_empty": -3.38}}, "dipole_e_Å": 0.04}, {"state": "the arriving gas", "is": "a molecule of GeCl₄", "lengths_Å": {"Ge81–Cl82": 2.12}, "bonded_neighbours_Å": {"Ge81": "Cl85 2.11, Cl83 2.11, Cl84 2.12, Cl82 2.12", "Cl82": "Ge81 2.12"}, "hirshfeld_charges_e": {"Ge81": 0.41, "Cl82": -0.1}, "homo_lumo_gap_eV": {"r²SCAN+rVV10": 5.28, "HSE06-D3(BJ)": 6.34}}, {"state": "the path's start", "is": "a minimum", "energy_eV": -0.34, "lengths_Å": {"H79–Cl82": 3.05, "Ge81–Si55": 4.45, "Si55–H79": 1.49, "Ge81–Cl82": 2.12}, "stiff_vibrations_per_cm": [2152, 2204], "bonded_neighbours_Å": {"Si55": "H79 1.49, Si47 2.35, Si42 2.35, Si54 2.40", "H79": "Si55 1.49", "Ge81": "Cl83 2.12, Cl85 2.12, Cl84 2.12, Cl82 2.12", "Cl82": "Ge81 2.12"}, "hirshfeld_charges_e": {"Si55": 0.06, "H79": -0.09, "Ge81": 0.41, "Cl82": -0.05}, "gap_eV": {"r²SCAN+rVV10": 1.69, "HSE06-D3(BJ)": 2.12}, "dipole_e_Å": 0.05}, {"state": "the saddle", "is": "a saddle", "energy_eV": 1.3, "lengths_Å": {"H79–Cl82": 2.05, "Ge81–Si55": 2.91, "Si55–H79": 1.79, "Ge81–Cl82": 3.06}, "angles_deg": {"Si55–H79–Cl82": 130, "Ge81–Cl82–H79": 31, "H79–Si55–Ge81": 31, "Cl82–Ge81–Si55": 71}, "imaginary_wavenumber_per_cm": 506, "stiff_vibrations_per_cm": [1399, 2187], "bonded_neighbours_Å": {"Si55": "H79 1.79, Si42 2.33, Si47 2.34, Si54 2.40, Ge81 2.91", "H79": "Ge81 1.66, Si55 1.79", "Ge81": "H79 1.66, Cl83 2.12, Cl84 2.12, Cl85 2.15, Si55 2.91", "Cl82": "none"}, "hirshfeld_charges_e": {"Si55": 0.09, "H79": -0.04, "Ge81": 0.38, "Cl82": -0.24}, "gap_eV": {"r²SCAN+rVV10": 1.16, "HSE06-D3(BJ)": 1.64}, "dipole_e_Å": -0.23}, {"state": "the path's end", "is": "a minimum", "energy_eV": -0.44, "lengths_Å": {"H79–Cl82": 1.3, "Ge81–Si55": 2.38, "Si55–H79": 4.36, "Ge81–Cl82": 4.0}, "stiff_vibrations_per_cm": [2176, 2709], "bonded_neighbours_Å": {"Si55": "Si47 2.36, Si42 2.36, Si54 2.40, Ge81 2.38", "H79": "Cl82 1.30", "Ge81": "Cl84 2.15, Cl85 2.16, Cl83 2.19, Si55 2.38", "Cl82": "H79 1.30"}, "hirshfeld_charges_e": {"Si55": 0.02, "H79": 0.06, "Ge81": 0.3, "Cl82": -0.08}, "gap_eV": {"r²SCAN+rVV10": 1.68, "HSE06-D3(BJ)": 2.11}, "dipole_e_Å": -0.37}, {"state": "the surface after the step", "is": "a minimum", "lengths_Å": {"Ge81–Si55": 2.39}, "stiff_vibrations_per_cm": [2178], "bonded_neighbours_Å": {"Si55": "Si47 2.35, Si42 2.35, Si54 2.40, Ge81 2.39", "Ge81": "Cl83 2.15, Cl85 2.15, Cl84 2.17, Si55 2.39"}, "hirshfeld_charges_e": {"Si55": 0.02, "Ge81": 0.3}, "gap_eV": {"r²SCAN+rVV10": 1.67, "HSE06-D3(BJ)": 2.1}, "band_edges_from_the_vacuum_eV": {"r²SCAN+rVV10": {"highest_filled": -5.89, "lowest_empty": -4.21}, "HSE06-D3(BJ)": {"highest_filled": -6.14, "lowest_empty": -4.03}}, "dipole_e_Å": -0.37}, {"state": "the leaving gas", "is": "a molecule of HCl", "lengths_Å": {"H79–Cl82": 1.28}, "stiff_vibrations_per_cm": [2972], "bonded_neighbours_Å": {"H79": "Cl82 1.28", "Cl82": "H79 1.28"}, "hirshfeld_charges_e": {"H79": 0.11, "Cl82": -0.11}, "homo_lumo_gap_eV": {"r²SCAN+rVV10": 7.8, "HSE06-D3(BJ)": 8.31}}]}, "structures": {"about": "Positions in Å of the reacting groups and the atoms that hold them, with the vacuum along +z. The slab is periodic in its plane, so two bonded atoms may be printed a cell apart. The minima and saddles are r²SCAN+rVV10's.", "the path's start": "Si42 6.87 9.43 13.72; Si47 9.59 12.15 13.72; Si54 10.37 8.65 14.93; Si55 8.68 10.35 14.92; H79 8.33 10.69 16.33; Ge81 7.06 11.99 18.73; Cl82 5.57 10.99 17.59; Cl83 6.14 12.88 20.41; Cl84 8.00 13.49 17.57; Cl85 8.51 10.59 19.37", "the saddle": "Si42 6.80 9.42 13.74; Si47 9.61 12.21 13.72; Si54 10.43 8.58 14.92; Si55 8.75 10.27 14.71; H79 7.66 10.61 16.08; Ge81 8.40 11.23 17.44; Cl82 5.65 10.98 16.13; Cl83 7.45 10.30 19.08; Cl84 8.09 13.33 17.36; Cl85 10.51 10.94 17.78", "the path's end": "Si42 6.84 9.42 13.76; Si47 9.60 12.17 13.70; Si54 10.41 8.60 14.90; Si55 8.73 10.31 14.85; H79 5.78 10.15 18.05; Ge81 8.69 10.87 17.17; Cl82 4.71 10.61 17.49; Cl83 7.80 9.34 18.45; Cl84 7.79 12.75 17.69; Cl85 10.71 10.98 17.93"}, "run_times": ["search for the step's paths with the learned potential PET-MAD and D3(BJ) (85 atoms): 3,696 s on 16 vCPUs (Intel Xeon).", "first guesses at the step's saddles with the learned potential PET-MAD and D3(BJ) (85 atoms): 254 s on 16 vCPUs (AMD EPYC).", "searches for saddles and their ends with a learned potential, and not DFT, 3 runs (85 atoms): 25 to 198 s each on one shared H100.", "relaxations with a learned potential, and not DFT, 2 runs (83 to 85 atoms): 18 to 38 s each on one shared H100.", "checks of the proposed structures with the learned potential PET-MAD and D3(BJ), 2 runs (85 atoms): 18 to 55 s each on 8 vCPUs (AMD EPYC, Intel Xeon).", "search for the lowest product with the learned potential PET-MAD and D3(BJ) (85 atoms): 164 s on 16 vCPUs (Intel Xeon).", "single points of a molecule or a capped cluster in HSE06-D3(BJ), ωB97M-V, r²SCAN+rVV10, in a triple-zeta basis, in PySCF, 4 runs (2 to 17 atoms): 14 to 187 s each on 8 vCPUs (AMD EPYC).", "CCSD(T) of a molecule or a capped cluster in a triple-zeta basis, with MP2 in a quadruple-zeta one, in PySCF, 3 runs (2 to 14 atoms): 13 to 111 s each on 8 vCPUs (AMD EPYC).", "single points of a molecule or a capped cluster in HSE06-D3(BJ), ωB97M-V, r²SCAN+rVV10, in a triple-zeta basis, in PySCF, 3 runs (19 atoms): 156 to 163 s each on 16 vCPUs (Intel Xeon).", "CCSD(T) of a molecule or a capped cluster in a triple-zeta basis, with MP2 in a quadruple-zeta one, in PySCF, 4 runs (17 to 19 atoms): 666 to 1,764 s each on 16 vCPUs (AMD EPYC, Intel Xeon)."]}